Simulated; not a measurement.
{"formula": "MgFeGe", "space_group": "Pnma", "property": "Bader charges", "method": {"name": "r²SCAN, with Bader's analysis of the density", "program": "our DFT code", "known_error": "In our tests on over 100 crystals, our DFT code's and VASP's mean charges of an element differed by 0.01 e in the median, and by about 0.3 e at most, in perchlorates, where our DFT code's match a calculation with all the electrons."}, "notes": ["A Bader charge is not an oxidation state: in a salt it's usually smaller, and in an alloy it also counts how the atoms share the space.", "Our own script averages the atoms' charges, and gives any maximum of the density on a bond between two like atoms of a non-metal or metalloid to those atoms.", "Electrons between the atoms, as in an electride, count as an atom's unless the density has a maximum there.", "The remaining notes are on the crystal's structure and ground state.", "r²SCAN puts the magnetic metals Cr, Fe and Co too low in energy beside many of their compounds, so one that has been made can seem unstable, most of all where that element is among its competing phases.", "r²SCAN can give a metal moments that are too large, or that the real one lacks, and can choose the wrong order."], "caution": "The crystal's structure or ground state is in some doubt; see the notes after the results.", "structure": {"cell": {"a": 6.74, "b": 3.963, "c": 7.305}, "sites": [["Mg", "4c", 0.0183, 0.25, 0.1756], ["Fe", "4c", 0.1244, 0.25, 0.5495], ["Ge", "4c", 0.2698, 0.25, 0.8712]], "relaxed_in": "r²SCAN", "starting_structure": "a guess, made by putting other elements into another crystal's structure, and relaxing or resizing it with learned potentials"}, "values": {"mean_charges_e": {"Mg": 1.6, "Fe": -0.04, "Ge": -1.56}, "mean_basin_volumes_Å3": {"Mg": 6.2, "Fe": 15.5, "Ge": 27.1}}, "ground_state": {"method": "r²SCAN", "program": "our DFT code", "energy_above_hull_meV_per_atom": 104, "magnetic_order": "antiferromagnetic"}, "notes_on_the_results": {"notes": ["The remaining notes are on the crystal's structure and ground state.", "Another structure of this formula, one built by analogy with a form of MgCoGe, in space group P4/nmm, lies 61 meV per atom below the crystal.", "In its magnetic order, a distortion strains the crystal by up to 2.7% and shifts atoms by up to 0.09 Å, which is averaged out in the structure that is given."]}, "run_times": {"this_property": ["Our DFT code, r²SCAN single point with Bader charges (24 atoms, 250 k-points, spin-polarised): 3.1 min on 16 vCPUs (Intel Xeon)."]}}